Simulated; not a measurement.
{"formula": "ZrNbO4", "space_group": "Cmmm", "property": "orbital make-up of the electronic states", "method": {"name": "r²SCAN, with Löwdin's projections of the states", "program": "our DFT code", "known_error": "In our tests on 61 crystals, our DFT code and VASP agreed within 0.05 eV on a centre and 1 point on a share nine times in ten, but another choice of orbitals often changes a share by 10 to 60% of itself, and typically moves a centre by 0.1 eV, or by 0.3 for an early metal's d and 0.7 for a metal's p."}, "notes": ["Our DFT code projects the states on free atoms' orbitals, made orthogonal by Löwdin's method, and our own script averages over energy, so counts and shares are approximate.", "A shell's centre is the mean energy of the middle 80% of its filled states, over all its element's atoms, and its marks are the means around their 10% and 90% points. Its count includes its share of the bonds, so a formally empty shell has one too.", "What a shell has below the lowest energy that is counted, as in the 2s bands of N, O and F, is left out, so its count can be short.", "Energies are from the valence-band top, and states are counted down to −12 eV. A shell may have gaps between its marks, so its centre is a mean and needn't be a level. Weight in a distant band can pull a mark far out, and the centre too.", "The shares of the highest filled and the lowest empty state are means over any states that are degenerate with them. Those within 0.3 eV can differ, since a flatter band nearby can outweigh that state.", "The rest of the states lies in shells that aren't named, such as most elements' outer s, or in no orbital, as between the atoms. Most metals' empty p shells aren't projected on, so their neighbours' counts and shares take in part of that weight.", "The remaining notes are on the crystal's structure and ground state.", "r²SCAN can choose the wrong magnetic order, or give one to a crystal that really has none."], "caution": "The crystal's structure or ground state is in some doubt; see the notes after the results.", "values": {"filled_shells": {"Zr 4d": {"electrons_per_atom": 1.7, "centre_eV": -6.72, "lower_mark_eV": -8.0, "upper_mark_eV": -4.1}, "Nb 4d": {"electrons_per_atom": 2.7, "centre_eV": -5.36, "lower_mark_eV": -7.9, "upper_mark_eV": -0.2}, "O 2p": {"electrons_per_atom": 4.9, "centre_eV": -5.83, "lower_mark_eV": -7.7, "upper_mark_eV": -4.3}}, "shares_within_0.3_eV_of_the_valence_band_top_percent": {"Nb 4d": 72, "O 2p": 16, "Zr 4d": 9, "the rest": 3}, "shares_within_0.3_eV_of_the_conduction_band_bottom_percent": {"Nb 4d": 71, "Zr 4d": 17, "O 2p": 10, "the rest": 2}, "shares_of_the_highest_filled_state_percent": {"Nb 4d": 74, "O 2p": 18, "Zr 4d": 4, "the rest": 3}, "shares_of_the_lowest_empty_state_percent": {"Nb 4d": 48, "Zr 4d": 42, "O 2p": 7, "the rest": 2}}, "structure": {"cell": {"a": 6.793, "b": 6.861, "c": 3.2}, "sites": [["Zr", "2a", 0, 0, 0], ["Nb", "2c", 0.5, 0, 0.5], ["O", "4h", 0.1993, 0, 0.5], ["O", "4i", 0, 0.3077, 0]], "relaxed_in": "r²SCAN", "starting_structure": "a calculated one from the Alexandria database"}, "ground_state": {"method": "r²SCAN", "program": "our DFT code", "energy_above_hull_meV_per_atom": 105, "magnetic_order": "antiferromagnetic"}, "notes_on_the_results": {"notes": ["The remaining notes are on the crystal's structure and ground state.", "Another structure of this formula, one from the Materials Project in space group C2/c, lies 26 meV per atom below the crystal.", "In its magnetic order, a distortion strains the crystal by up to 0.8% and shifts atoms by up to 0.05 Å, which is averaged out in the structure that is given.", "Without a U, the gap in r²SCAN of a compound with moments on an open d shell can be several times too narrow."]}, "run_times": {"this_property": ["Our DFT code, r²SCAN single point with density of states (12 atoms, 162 k-points, 1,224-point k-mesh for the density of states, spin-polarised): 24 s on 16 vCPUs (Intel Xeon)."]}}